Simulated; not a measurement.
{"formula": "LaPd5Sb2", "space_group": "Immm", "property": "orbital make-up of the electronic states", "method": {"name": "r²SCAN, with Löwdin's projections of the states", "program": "our DFT code", "known_error": "In our tests on 61 crystals, our DFT code and VASP agreed within 0.05 eV on a centre and 1 point on a share nine times in ten, but another choice of orbitals often changes a share by 10 to 60% of itself, and typically moves a centre by 0.1 eV, or by 0.3 for an early metal's d and 0.7 for a metal's p."}, "notes": ["Our DFT code projects the states on free atoms' orbitals, made orthogonal by Löwdin's method, and our own script averages over energy, so counts and shares are approximate.", "A shell's centre is the mean energy of the middle 80% of its filled states, over all its element's atoms, and its marks are the means around their 10% and 90% points. Its count includes its share of the bonds, so a formally empty shell has one too.", "Energies are from the Fermi level, and states are counted down to −12 eV, or −17 for La 5d, Sb 5s and Sb 5p. A shell may have gaps between its marks, so its centre is a mean and needn't be a level. Weight in a distant band can pull a mark far out, and the centre too.", "Densities of states are of both spins, and are converged to about 5%, except beside narrow peaks and in dips. Those at the Fermi level are averaged over about 0.1 eV, so beside a steep edge they take in its tail.", "The rest of the states lies in shells that aren't named, such as most elements' outer s, or in no orbital, as between the atoms. Most metals' empty p shells aren't projected on, so their neighbours' counts and shares take in part of that weight.", "The d shell of La is wide enough to take in part of the neighbours' states, so its weight in the filled states and at the Fermi level can be too high.", "The f shell of La is empty in the free atom, so its count is mixed in from other states, and its weight in the filled states and at the Fermi level depends much on the projection.", "These states are calculated without spin–orbit coupling, which would split Sb 5p."], "structure": {"cell": {"a": 4.202, "b": 7.159, "c": 10.647}, "sites": [["La", "2a", 0, 0, 0], ["Pd", "2d", 0.5, 0, 0.5], ["Pd", "8l", 0, 0.1927, 0.369], ["Sb", "4j", 0.5, 0, 0.257]], "relaxed_in": "r²SCAN", "starting_structure": "a calculated one from the Alexandria database"}, "values": {"filled_shells": {"La 5d": {"electrons_per_atom": 1.9, "centre_eV": -2.5, "lower_mark_eV": -6.4, "upper_mark_eV": -0.4}, "La 4f": {"electrons_per_atom": 0.2, "centre_eV": -1.84, "lower_mark_eV": -4.4, "upper_mark_eV": -0.2}, "Pd 4d": {"electrons_per_atom": 9.3, "centre_eV": -3.02, "lower_mark_eV": -4.8, "upper_mark_eV": -1.4}, "Sb 5s": {"electrons_per_atom": 1.5, "centre_eV": -10.18, "lower_mark_eV": -11.0, "upper_mark_eV": -4.2}, "Sb 5p": {"electrons_per_atom": 3.4, "centre_eV": -3.88, "lower_mark_eV": -5.7, "upper_mark_eV": -0.6}}, "states_at_the_fermi_level_per_eV_per_atom": 0.58, "mean_states_per_eV_per_atom_in_ranges_from_the_fermi_level": {"−1.5 to 0 eV": 0.64, "−0.3 to 0 eV": 0.59, "0 to 0.3 eV": 0.52, "0 to 1.5 eV": 0.45}, "shares_at_the_fermi_level_percent": {"Pd 4d": 42, "Sb 5p": 26, "La 5d": 14, "Sb 5s": 2, "La 4f": 2, "the rest": 13}, "states_at_the_fermi_level_per_eV_per_atom_of_its_element": {"La 5d": 0.64, "La 4f": 0.098, "Pd 4d": 0.39, "Sb 5s": 0.05, "Sb 5p": 0.62}}, "ground_state": {"method": "r²SCAN", "program": "our DFT code", "energy_above_hull_meV_per_atom": 90, "magnetic_order": "none"}, "notes_on_the_results": {"notes": ["Within 1.5 eV of the Fermi level the density of states, per eV and atom and averaged over about 0.1 eV, is highest (1.28) at the lower end of that range. Within 1.5 eV of the Fermi level it is lowest (0.40) at +0.80 eV."]}, "run_times": {"this_property": ["Our DFT code, r²SCAN single point with density of states (8 atoms, 10×10×10 k-mesh, 18×18×18 k-mesh for the density of states): 62 s on 16 vCPUs (AMD EPYC)."]}}